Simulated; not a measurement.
{"formula": "MnRhAu2", "space_group": "I-4m2", "property": "Mössbauer parameters", "of": {"nucleus": "197Au"}, "method": {"name": "r²SCAN", "program": "dft", "known_error": "Those of linear gold(I) were 11 to 38% too small, and those of square-planar gold(III) up to 1.9 mm/s off, most of all where the measured one is near zero. These runs use the DFT code's usual PAW data, as the ground state did."}, "notes": ["The hyperfine field rests on the calculated magnetic order, leaves out its orbital and dipolar parts, which can be as large, and isn't given as a value. It has hardly been tested at this nucleus, and may be several times off.", "Spin–orbit coupling is left out, which can move the gradients at and beside Au. In our tests it moved some heavy elements' by next to nothing, and Bi's in Bi₂Se₃ by over half.", "The gradients are those of the magnetic state, whose order, uneven filling of the orbitals or slight distortion can give a site a gradient or an asymmetry that the structure's symmetry forbids.", "The remaining notes are on the crystal's structure and ground state.", "r²SCAN can give a metal moments that are too large, or that the real one lacks, and can choose the wrong order."], "values": {"sites": {"Au1": {"isomer_shift_mm_per_s": null, "quadrupole_splitting_mm_per_s": -1.23, "Vzz_1e21_V_per_m2": -11.6, "asymmetry": 0, "Vzz_axis": "along c", "contact_hyperfine_field_T": null}, "Au2": {"isomer_shift_mm_per_s": null, "quadrupole_splitting_mm_per_s": 1.1, "Vzz_1e21_V_per_m2": 10.3, "asymmetry": 0, "Vzz_axis": "along c", "contact_hyperfine_field_T": null}}}, "structure": {"cell": {"a": 3.993, "c": 7.928}, "sites": [["Mn", "2a", 0, 0, 0], ["Rh", "2c", 0, 0.5, 0.25], ["Au", "2b", 0, 0, 0.5], ["Au", "2d", 0, 0.5, 0.75]], "relaxed_in": "r²SCAN", "starting_structure": "a calculated one from the Alexandria database"}, "ground_state": {"method": "r²SCAN", "program": "dft", "energy_above_hull_meV_per_atom": 43, "magnetic_order": "antiferromagnetic"}, "notes_on_the_results": {"notes": ["The parameters are for atoms at rest. Velocities are for the γ ray of 77.3 keV. The splitting has the sign of eQVzz, for the ground level's tabulated quadrupole moment Q of +547 mb (Stone, IAEA, INDC(NDS)-0833, 2021). A site's number counts its element's sites in the structure's order.", "At Au1 the isomer shift comes out as +1.94 mm/s.", "At Au1 the calculation gives a contact hyperfine field of size 34.1 T.", "At Au2 the isomer shift comes out as +1.81 mm/s.", "At Au2 the calculation gives a contact hyperfine field of zero.", "By Löwdin's projections in the DFT code, Au1's d orbitals hold 9.71 electrons, and dxy + dx²−y² − (dxz + dyz)/2 − dz² is 0.00, with z along the axis of Vzz; Au2's d orbitals hold 9.68 electrons, and dxy + dx²−y² − (dxz + dyz)/2 − dz² is −0.02, with z along the axis of Vzz. These counts move charge from anions to cations, so they compare only between sites with like neighbours, and to about 0.03 electron. A positive imbalance makes Vzz more positive, but uneven p orbitals, which aren't counted, often outweigh it.", "The isomer shift is against a source in Pt, from the density at the nucleus by a straight line that is fitted to the measured shifts of 12 sites. It misses those by nearly a fifth of their range, so the shift isn't given as a value."]}, "run_times": {"this_property": ["r²SCAN single point with electric field gradients (8 atoms, 3,150 k-points, spin-polarised): 54 s on 16 vCPUs (Intel Xeon).", "r²SCAN single point with electric field gradients on a coarser k-mesh as a check (8 atoms, 1,440 k-points, spin-polarised): 4.3 min on 4 vCPUs (Intel Xeon).", "r²SCAN single point (8 atoms, 810 k-points, spin-polarised): 1.9 min on 4 vCPUs (Intel Xeon).", "Together these used 40 vCPU-minutes."]}}